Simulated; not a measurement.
{"series": "BH2F* → BH2* + F*, on the clean faces of conductors", "what_changes": "the face", "about": "These values are gathered from the members' own records, and the series may have further members that aren't given here. A pair of members is compared in the methods that have both. The methods disagree on it if two put it in opposite orders, each by more than any stated margin, and it's otherwise too close to tell if one is within that margin. Signs are counted likewise. A percentage is null where the mean size is within the margin. Agreement between methods doesn't show that they're right.", "quantities": [{"quantity": "the reaction's energy, in eV", "methods_and_checks": ["Plane-wave PAW DFT. rev-vdW-DF2 made the structures and vibrations, from starts that learned potentials proposed, and r²SCAN+rVV10, optB88-vdW and RPBE are single points on those structures. optB88-vdW is close kin to rev-vdW-DF2, so their agreement shows little, and RPBE has no dispersion, so it binds large fragments too weakly. A star marks what is adsorbed. Each fragment is alone in its cell on a clean face, where a film that grows is crowded and rough. Energies are electronic, with no zero-point energy unless they say so. Against 9 binding energies of H, O and small molecules on Ru, Rh and Ir, derived from measurements, the mean absolute error was 0.33 eV (29% of the mean size) in rev-vdW-DF2, 0.49 (43%) in r²SCAN+rVV10, 0.33 (29%) in optB88-vdW and 0.29 (25%) in RPBE. In rev-vdW-DF2, all of them were too strong. RPBE's error is mostly that of NH₃ and two alkanes, which it binds too weakly or not at all. In rev-vdW-DF2, 7 differences between them of over 0.2 eV (0.61 on average) were 25% off, and 100% had the right sign. So rev-vdW-DF2 missed our pass mark (0.2 eV and 25%, with differences under 50% off and 85% right in sign). Trends between faces are barely tested. No measured case had a halogen, a precursor or a large ligand, or was on Mo or a compound."], "members": [{"member": "Mo(110)", "rev-vdW-DF2": -0.27, "r²SCAN+rVV10": -0.41, "optB88-vdW": -0.3, "RPBE": -0.19}, {"member": "Mo(111)", "rev-vdW-DF2": -0.61, "r²SCAN+rVV10": -0.61, "optB88-vdW": -0.62, "RPBE": -0.82}, {"member": "Mo(321)", "rev-vdW-DF2": -1.24, "r²SCAN+rVV10": -1.44, "optB88-vdW": -1.21, "RPBE": -1.28}, {"member": "Rh(100)", "rev-vdW-DF2": -1.4, "r²SCAN+rVV10": -1.94, "optB88-vdW": -1.09, "RPBE": -0.81}, {"member": "Rh(111)", "rev-vdW-DF2": -0.65, "r²SCAN+rVV10": -1.05, "optB88-vdW": -0.47, "RPBE": -0.09}, {"member": "Rh(211)", "rev-vdW-DF2": 0.49, "r²SCAN+rVV10": 0.42, "optB88-vdW": 0.56, "RPBE": 0.63}, {"member": "Ru(0001)", "rev-vdW-DF2": 0.94, "r²SCAN+rVV10": 0.88, "optB88-vdW": 0.9, "RPBE": 1.1}, {"member": "W(110)", "rev-vdW-DF2": -0.21, "r²SCAN+rVV10": -0.34, "optB88-vdW": -0.22, "RPBE": -0.1}], "agreement": {"margin": 0.05, "all methods but RPBE": {"on_each_member's_sign": {"agree": 8, "disagree": 0}, "on_each_pair's_order": {"agree": 26, "disagree": 2}}, "all methods": {"on_each_member's_sign": {"agree": 8, "disagree": 0}, "on_each_pair's_order": {"agree": 23, "disagree": 3, "too_close_to_tell": 2}}, "r²SCAN+rVV10 against rev-vdW-DF2": {"on_each_member's_sign": {"agree": 8, "disagree": 0}, "on_each_pair's_order": {"agree": 27, "disagree": 0, "too_close_to_tell": 1}, "mean_difference": -0.193, "mean_absolute_difference_as_percent_of_the_mean_size": 26.5, "mean_absolute_difference_in_changes_between_members_as_percent_of_their_mean_size": 22.0}, "optB88-vdW against rev-vdW-DF2": {"on_each_member's_sign": {"agree": 8, "disagree": 0}, "on_each_pair's_order": {"agree": 26, "disagree": 1, "too_close_to_tell": 1}, "mean_difference": 0.0625, "mean_absolute_difference_as_percent_of_the_mean_size": 11.7, "mean_absolute_difference_in_changes_between_members_as_percent_of_their_mean_size": 14.2}, "RPBE against rev-vdW-DF2": {"on_each_member's_sign": {"agree": 8, "disagree": 0}, "on_each_pair's_order": {"agree": 23, "disagree": 2, "too_close_to_tell": 3}, "mean_difference": 0.174, "mean_absolute_difference_as_percent_of_the_mean_size": 32.5, "mean_absolute_difference_in_changes_between_members_as_percent_of_their_mean_size": 33.2}}}, {"quantity": "the barrier, as the rise from the reactants to the highest of them, the top and the products, in eV", "methods_and_checks": ["Plane-wave PAW DFT. rev-vdW-DF2 made the structures and vibrations, from starts that learned potentials proposed, and r²SCAN+rVV10, optB88-vdW and RPBE are single points on those structures. optB88-vdW is close kin to rev-vdW-DF2, so their agreement shows little, and RPBE has no dispersion, so it binds large fragments too weakly. A star marks what is adsorbed. Each fragment is alone in its cell on a clean face, where a film that grows is crowded and rough. Energies are electronic, with no zero-point energy unless they say so. Against 15 barriers of small molecules on Ru, Rh, Ir and NiAl, derived from measurements (three are those of functionals that match molecular beams, one of them RPBE), the mean absolute error was 0.41 eV (46% of the mean size) in rev-vdW-DF2, 0.50 (55%) in r²SCAN+rVV10, 0.35 (39%) in optB88-vdW and 0.16 (18%) in RPBE. On average rev-vdW-DF2 put the 7 from the gas 0.56 eV (77%) too low, the 5 splittings on the surface 0.29 eV (31%) too low and the 3 recombinations 0.28 eV (22%) too high. In rev-vdW-DF2, 29 differences between them of over 0.2 eV (0.87 on average) were 58% off, and 86% had the right sign. So rev-vdW-DF2 missed our pass mark (0.2 eV and 25%, with differences under 50% off and 85% right in sign). RPBE met it. Trends between faces are barely tested. No measured case had a halogen, a precursor or a large ligand, or was on Mo or a silicide."], "members": [{"member": "Mo(110)", "rev-vdW-DF2": 0.6, "r²SCAN+rVV10": 0.64, "optB88-vdW": 0.6, "RPBE": 0.62}, {"member": "Mo(111)", "rev-vdW-DF2": 0.09, "r²SCAN+rVV10": 0.1, "optB88-vdW": 0.09, "RPBE": 0.05}, {"member": "Mo(321)", "rev-vdW-DF2": 0.25, "r²SCAN+rVV10": 0.23, "optB88-vdW": 0.24, "RPBE": 0.33}, {"member": "Rh(100)", "note": "On the lowest proposed path DFT couldn't converge this step's saddle, so the barrier is only an estimate, which may be too high or too low. Further bonds part past its top. ", "rev-vdW-DF2": 0.01, "r²SCAN+rVV10": 0.01, "optB88-vdW": 0.0, "RPBE": 0.01}, {"member": "Rh(111)", "note": "On the lowest proposed path DFT couldn't converge this step's saddle, so the barrier is only an estimate, which may be too high or too low. ", "rev-vdW-DF2": 0.0, "r²SCAN+rVV10": 0.0, "optB88-vdW": 0.0, "RPBE": 0.01}, {"member": "Rh(211)", "note": "On the lowest proposed path DFT couldn't converge this step's saddle, so the barrier is only an estimate, which may be too high or too low.", "rev-vdW-DF2": 2.1, "r²SCAN+rVV10": 2.12, "optB88-vdW": 2.02, "RPBE": 2.21}, {"member": "Ru(0001)", "rev-vdW-DF2": 1.36, "r²SCAN+rVV10": 1.38, "optB88-vdW": 1.32, "RPBE": 1.47}, {"member": "W(110)", "rev-vdW-DF2": 0.5, "r²SCAN+rVV10": 0.5, "optB88-vdW": 0.5, "RPBE": 0.58}], "agreement": {"margin": 0.05, "all methods but RPBE": {"on_each_member's_sign": {"agree": 6, "disagree": 0, "too_close_to_tell": 2}, "on_each_pair's_order": {"agree": 27, "disagree": 0, "too_close_to_tell": 1}}, "all methods": {"on_each_member's_sign": {"agree": 5, "disagree": 0, "too_close_to_tell": 3}, "on_each_pair's_order": {"agree": 24, "disagree": 0, "too_close_to_tell": 4}}, "r²SCAN+rVV10 against rev-vdW-DF2": {"on_each_member's_sign": {"agree": 6, "disagree": 0, "too_close_to_tell": 2}, "on_each_pair's_order": {"agree": 27, "disagree": 0, "too_close_to_tell": 1}, "mean_difference": 0.00875, "mean_absolute_difference_as_percent_of_the_mean_size": 2.2, "mean_absolute_difference_in_changes_between_members_as_percent_of_their_mean_size": 2.5}, "optB88-vdW against rev-vdW-DF2": {"on_each_member's_sign": {"agree": 6, "disagree": 0, "too_close_to_tell": 2}, "on_each_pair's_order": {"agree": 27, "disagree": 0, "too_close_to_tell": 1}, "mean_difference": -0.0175, "mean_absolute_difference_as_percent_of_the_mean_size": 2.9, "mean_absolute_difference_in_changes_between_members_as_percent_of_their_mean_size": 3.4}, "RPBE against rev-vdW-DF2": {"on_each_member's_sign": {"agree": 5, "disagree": 0, "too_close_to_tell": 3}, "on_each_pair's_order": {"agree": 24, "disagree": 0, "too_close_to_tell": 4}, "mean_difference": 0.0462, "mean_absolute_difference_as_percent_of_the_mean_size": 9.2, "mean_absolute_difference_in_changes_between_members_as_percent_of_their_mean_size": 8.0}}}]}